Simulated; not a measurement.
{"formula": "KTlIn2Br4", "space_group": "P2/m", "property": "effective masses", "method": {"name": "r²SCAN+rVV10 without spin–orbit coupling or phonons, as the bare bands' conductivity masses, averaged over each edge's carriers at 300 K", "program": "The DFT code and BoltzTraP2 26.3.1", "known_error": "Without spin–orbit coupling, masses in compounds of Tl, Pb, Bi, Po or At can be far off, and in our tests on two lead chalcogenides were about four times the measured ones or more."}, "notes": ["A carrier's mass is the harmonic mean over directions.", "The distance to the next band is the least at one k-point, among the states within 0.1 eV of the edge.", "Spin–orbit coupling on its heavy atoms can change the masses markedly.", "Coordinates of k are in the reciprocal axes of the conventional cell.", "The remaining notes are on the crystal's structure and ground state.", "Without spin–orbit coupling, the gap in r²SCAN+rVV10 of a halide of Tl or Pb is typically about 10% too narrow.", "With spin–orbit coupling a gap in r²SCAN+rVV10 is usually too narrow, so it needn't be nearer the real one than the gap without."], "values": {"electron_mass_mₑ": 0.35, "electron_masses_by_direction_mₑ": {"along b": 0.26, "along [101]": 0.28, "along [10−1]": 0.83}, "electron_density_of_states_mass_mₑ": 0.48, "effective_density_of_conduction_states_at_300_K_per_cm3": 8.3e+18, "conduction_bottom_at": "zone-boundary point k = (0.5, 0.5, −0.5)", "distance_to_the_next_conduction_band_eV": 0.23, "hole_mass_mₑ": 0.37, "hole_masses_by_direction_mₑ": {"normal to the ab plane": 0.36, "along a": 0.37, "along b": 0.37}, "hole_density_of_states_mass_mₑ": 0.53, "effective_density_of_valence_states_at_300_K_per_cm3": 9.8e+18, "valence_top_at": "zone-boundary point k = (0.5, 0.5, −0.5)", "distance_to_the_next_valence_band_eV": 0.98}, "structure": {"cell": {"a": 8.059, "b": 4.629, "c": 8.055, "beta": 109.26}, "sites": [["K", "1a", 0, 0, 0], ["Tl", "1f", 0, 0.5, 0.5], ["In", "1e", 0.5, 0.5, 0], ["In", "1g", 0.5, 0, 0.5], ["Br", "2m", 0.2492, 0, 0.7541], ["Br", "2n", 0.2468, 0.5, 0.245]], "relaxed_in": "r²SCAN+rVV10", "starting_structure": "a calculated one from the Alexandria database"}, "ground_state": {"method": "r²SCAN+rVV10", "program": "dft", "energy_above_hull_meV_per_atom": 50, "magnetic_order": "none"}, "run_times": {"this_property": ["r²SCAN+rVV10 single point with band energies, 6 runs (8 atoms, 32 k-points): from 3 s (bands at 129 k-points) to 19 s (bands at 219 k-points) on 16 vCPUs, summing to 47 s.", "BoltzTraP2, band interpolation and Boltzmann transport (8 atoms, 3 bands, 645 irreducible k-points): 28 s on 4 vCPUs (AMD EPYC).", "Together these used 14 vCPU-minutes."]}}